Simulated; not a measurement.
{"formula": "TaVPd4", "space_group": "C2/m", "property": "magnetic ground state among collinear orders", "method": {"name": "r²SCAN", "program": "dft", "known_error": "On metals of V to Ni other than oxides and halides in our tests, it told rightly whether a magnet has a net moment or is an antiferromagnet in 82 of 96, made strong magnets' net moments 14% too large on average, and gave moments to 13 of 22 that have no magnetic order. Its competing phases and elements may have used any of our builds. Put on one zero, their energies agreed within 0.13 meV per atom in nine of ten, but about one magnetic run in fifty ended in another state."}, "notes": ["The moments are spins alone, and a site's is that within a sphere whose radius is about 0.4 of its atom's shortest bond.", "A label such as Pd2 counts that element's sites, in the structure's order.", "The values with spin–orbit coupling rest on a further run, with no atom moved and the spins started along c. All the others leave it out.", "Plain r²SCAN's moments in the antiferromagnetic metals that we tested were about right where the measured ones are large, but 1 to 2 μB too high where those are about 2 μB or less. Plain r²SCAN also gives moments, small or large, to many metals that have no magnetic order."], "caution": "Some of these results are doubtful; see the notes after them.", "structure": {"cell": {"a": 4.706, "b": 8.424, "c": 4.699, "beta": 104.02}, "sites": [["Ta", "2a", 0, 0, 0], ["V", "2d", 0, 0.5, 0.5], ["Pd", "4g", 0, 0.3379, 0], ["Pd", "4h", 0, 0.1628, 0.5]], "relaxed_in": "r²SCAN", "starting_structure": "a calculated one from the Alexandria database"}, "values": {"magnetic_order": "antiferromagnetic", "kind_of_order_is_decided_in_this_method": true, "net_moment_μB_per_formula_unit": 0.0, "site_moments_μB": {"V": [1.62, -1.62], "Pd2": [0.05, -0.05]}, "with_spin_orbit": {"sizes_of_spin_moments_μB": {"V": 1.6}}, "without_it_on_the_same_k_points": {"sizes_of_spin_moments_μB": {"V": 1.6}}, "list_of_orders": [{"order": "the ground state's order (spins opposed in none of the V–V pairs at 4.70 Å and all at 4.82 Å)", "energy_meV_per_magnetic_atom": -40}, {"order": "spins opposed in half of the V–V pairs at 4.70 Å and all at 4.82 Å", "energy_meV_per_magnetic_atom": -35}, {"order": "spins opposed in half of the V–V pairs at 4.70 Å and half at 4.82 Å", "energy_meV_per_magnetic_atom": -17.3}, {"order": "spins opposed in 3/4 of the V–V pairs at 4.70 Å and half at 4.82 Å", "energy_meV_per_magnetic_atom": -12.0}, {"order": "parallel spins", "energy_meV_per_magnetic_atom": 0}, {"order": "spins opposed in all of the V–V pairs at 4.70 Å and half at 4.82 Å", "energy_meV_per_magnetic_atom": 5.8}]}, "ground_state": {"method": "r²SCAN", "program": "dft", "energy_above_hull_meV_per_atom": 15}, "notes_on_the_results": {"notes": ["By their coarse meshes of k-points, the list's energies can be several meV off.", "Spins are parallel out to 4.70 Å, and opposed in all of the V–V pairs at 4.82 Å and in none at 5.79 Å. The spins form alternating (010) layers, 4.2 Å apart.", "This is the lowest state found from eight collinear starts. The list's distances and energies, per V, are from rougher runs with fewer k-points, on the structure relaxed from parallel spins. With the two compared states relaxed and with the full k-points, this state lies 42 meV per V below parallel spins. The list leaves out further states, from +1.4 up.", "By our own fit to the orders' energies, the couplings compete. So a non-collinear order, which this search leaves out, may be lower."]}}